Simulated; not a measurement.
{"material": "amorphous SiO₂/largely crystalline HfO₂ with an oxide layer of 75% Sr and 25% In", "family": "dipole layers between amorphous silica and largely crystalline hafnia", "design": {"dopant": "Sr", "codopant": "In", "share": 25}, "added_cations_1e14_per_cm2": {"In": 1.81, "Sr": 5.44}, "method": "Learned potentials made this structure. NEP89 quenched the two films, and PET-MAD relaxed them, and then, with every mass set to 25 u, melted the middle of the stack at 5000 K, held it at 3200 K for 4.5 ps, cooled it to 1400 K in 9 ps and then to 100 K, and relaxed it. r²SCAN at 500 eV (PAW, Γ point, dipole correction) then relaxed it for up to 12 steps, towards 0.12 eV/Å. Atoms tagged 0 stayed where the potentials put them, and those tagged 2 moved as one body. The undoped stacks' and crystalline oxides' values were calculated beforehand in the DFT code, with the same PAW files. A threshold shift is the vacuum step of a blank, which is the same stack with a layer of HfO₂, less this stack's.", "check_against_measurements": "This method missed its check: for six elements, differences between mean shifts were 0.32 V off, where 0.25 was allowed and predicting no change gives 0.44. That supports a large change's direction, and not its size. The other quantities are unchecked. No measured shift was compared for In. Measured with Sr alone, in other stacks: the most negative of five caps of unknown dose (Kirsch et al., Applied Physics Letters, 2008), whose shifts were 0.25 to 0.6 V in size (Sivasubramani et al., VLSI Symposium 2007).", "limits": "There is no silicon channel, gate metal or fixed charge, and the layer was put at the interface by hand. The potentials have no explicit long-range electrostatics. PET-MAD's energies favour large dipoles more than r²SCAN's do, so it probably exaggerates differences between layers. The slab's free faces can set its gap. The melt's height is fixed by an assumed volume for each oxide, which the added thickness mostly repeats.", "note": "This is one small glass. Its step scatters from glass to glass by 0.6 to 1.2 V, depending on the layer, so only the mean of many is a prediction. A state's shares are as the DFT code divides it among the atoms, and another division would give other shares.", "zero_of_the_shifts": "The blank only adds HfO₂ to HfO₂, which should shift nothing, yet its vacuum step lies 0.26 ± 0.05 V from that of the stack with no layer, for an unknown cause. So the zero of these shifts is unsure by about that much, and those from the blank were mostly more negative than the measured ones.", "threshold_shift_of_all_cells_V": {"mean": -1.067, "standard_error": 0.08, "cells": 127, "mean_from_the_stack_with_no_layer": -0.805}, "r2SCAN": {"vacuum_step_hafnia_less_silica_eV": -0.12, "slab_gap_eV": 3.206, "highest_filled_state_shares": {"O": 0.95, "Si": 0.0, "Hf": 0.05, "In": 0.0, "Sr": 0.0}, "lowest_empty_state_shares": {"O": 0.57, "Si": 0.06, "Hf": 0.03, "In": 0.28, "Sr": 0.06}, "threshold_shift_V": -0.334, "largest_force_left_eV_per_angstrom": 0.114, "dopants": {"In": {"effective_coordination_number": 3.95, "oxygen_bond_angstrom": 2.052, "share_of_its_oxygens_on_Si": 0.5, "share_of_its_oxygens_on_Hf": 0.38}, "Sr": {"effective_coordination_number": 5.58, "oxygen_bond_angstrom": 2.53, "share_of_its_oxygens_on_Si": 0.52, "share_of_its_oxygens_on_Hf": 0.64}}, "Si_O_Si_bridges": 41, "oxygens_on_one_Si": 14, "O_O_bonds": 0}, "structure_from_the_learned_potentials": {"cell_angstrom": [10.5, 10.5, 29.0], "elements": "O O Si Si Si O O O Si O O Si O O Si O Si O Si Si O O O O O Si O Si O O O O Si O Si Si O O Si O O O O Si O O O O O O Si O O Si O O O O O O Si O Si O Si Si O O O Si Si O O O O O O O Hf O O Hf O Hf O Hf Hf O Hf O Hf Hf O O Hf O O O Hf O O O O O O Hf O O Hf O O Hf O O Hf O Hf O Hf O Hf Hf Hf O Hf O Hf O O O Hf O O O O O O O O O Hf O O Hf O O O In In O O O Sr O Sr Sr Sr Sr Sr O O", "tags": "11100011100110011011101000011110000000100010011110101111001111101011100022111121112122111221121122212221122111211111211112212211121212112211111211111111111111111", "positions_angstrom": [[4.414, 0.125, 10.994], [10.384, 1.208, 9.458], [1.025, 6.479, 11.075], [5.177, 0.056, 6.816], [10.236, 8.836, 7.202], [8.065, 0.122, 8.515], [4.02, 3.93, 11.499], [1.869, 10.403, 10.506], [5.24, 6.738, 13.954], [1.141, 4.42, 7.595], [4.697, 5.555, 5.635], [3.456, 3.282, 10.15], [4.091, 5.806, 14.632], [2.021, 5.082, 5.23], [1.091, 3.98, 6.029], [0.424, 8.001, 11.256], [1.557, 8.772, 13.854], [6.965, 6.523, 6.778], [9.361, 10.421, 9.478], [6.187, 5.378, 9.369], [1.114, 6.263, 9.453], [5.476, 10.496, 8.379], [7.59, 6.441, 9.148], [4.266, 1.364, 6.417], [8.49, 2.088, 6.786], [3.159, 6.142, 5.761], [2.283, 10.496, 5.445], [5.38, 0.808, 9.792], [6.689, 5.995, 14.171], [2.025, 2.441, 10.318], [4.966, 6.355, 9.848], [9.384, 10.019, 6.406], [2.674, 8.983, 5.959], [4.204, 9.258, 6.536], [2.622, 1.268, 6.429], [8.585, 3.684, 6.442], [8.774, 4.814, 7.623], [2.877, 6.382, 7.348], [1.512, 1.134, 9.472], [6.706, 0.15, 6.209], [2.934, 7.616, 5.077], [1.292, 8.655, 6.79], [8.738, 8.144, 12.91], [8.154, 0.487, 6.937], [1.854, 2.555, 5.85], [9.175, 9.981, 11.038], [3.106, 4.503, 9.171], [0.251, 9.696, 13.259], [6.69, 4.447, 10.549], [9.471, 7.399, 7.009], [7.412, 4.59, 14.684], [7.084, 4.106, 5.851], [5.409, 8.306, 14.324], [5.921, 9.303, 15.536], [6.733, 1.079, 10.528], [3.541, 8.29, 10.537], [10.009, 3.853, 5.596], [5.543, 4.683, 7.999], [4.949, 1.762, 20.384], [10.469, 5.57, 11.883], [9.877, 8.941, 12.063], [2.582, 6.228, 11.561], [3.145, 9.675, 11.228], [2.164, 1.002, 7.989], [4.03, 6.838, 11.058], [2.068, 5.464, 8.411], [10.494, 4.223, 15.865], [4.525, 2.224, 9.538], [5.036, 6.775, 12.336], [8.352, 6.4, 7.641], [6.032, 5.204, 6.525], [10.206, 9.215, 8.782], [9.457, 3.446, 22.278], [1.951, 10.306, 21.66], [10.06, 2.025, 20.328], [4.712, 9.279, 16.564], [0.327, 0.734, 18.071], [9.913, 9.012, 16.612], [3.394, 8.707, 22.108], [8.504, 1.802, 16.872], [5.174, 5.65, 21.07], [9.299, 5.404, 17.298], [10.036, 8.79, 23.923], [6.018, 3.579, 21.398], [1.982, 1.712, 23.584], [3.163, 1.67, 21.922], [4.132, 8.821, 18.453], [2.909, 10.49, 18.069], [6.545, 2.16, 16.148], [4.211, 3.488, 22.074], [8.768, 1.527, 22.074], [0.729, 0.396, 20.031], [0.327, 8.938, 19.345], [6.892, 4.863, 22.819], [5.998, 0.02, 21.053], [9.73, 3.609, 18.342], [9.848, 7.14, 22.037], [7.294, 7.853, 23.849], [6.019, 6.727, 22.898], [1.95, 9.247, 15.328], [9.962, 10.282, 21.783], [1.587, 3.662, 21.785], [2.063, 8.758, 23.738], [6.921, 2.212, 22.34], [2.255, 7.808, 17.87], [0.708, 7.033, 23.498], [1.805, 6.922, 21.799], [2.284, 1.865, 20.075], [6.081, 5.756, 19.223], [2.41, 5.287, 19.965], [1.974, 5.137, 23.807], [1.202, 9.454, 17.263], [6.29, 2.043, 18.156], [5.78, 9.603, 19.271], [8.172, 2.299, 18.863], [4.914, 6.929, 18.217], [8.802, 5.35, 22.039], [3.617, 2.088, 13.449], [0.882, 3.841, 19.767], [8.688, 4.526, 13.658], [1.284, 7.084, 19.701], [3.105, 5.283, 22.099], [0.594, 3.495, 23.479], [6.442, 3.308, 14.368], [8.464, 8.65, 22.444], [9.978, 1.53, 23.766], [0.052, 5.359, 14.083], [7.348, 3.974, 19.897], [7.866, 0.723, 20.056], [7.461, 10.443, 22.442], [4.099, 2.376, 18.527], [9.998, 5.321, 23.819], [7.296, 8.716, 16.088], [5.478, 8.498, 21.661], [7.54, 6.989, 21.359], [3.05, 8.32, 20.184], [4.024, 6.873, 23.16], [4.39, 0.131, 22.346], [4.515, 2.455, 16.542], [0.51, 5.978, 18.16], [0.322, 2.426, 16.783], [4.776, 4.21, 18.76], [7.852, 6.38, 18.349], [0.77, 10.38, 23.372], [10.175, 5.262, 20.491], [1.481, 4.112, 13.664], [6.131, 0.397, 15.151], [8.975, 8.328, 14.976], [3.504, 4.106, 13.525], [2.734, 9.36, 12.808], [1.949, 3.217, 17.907], [9.36, 6.402, 15.508], [8.143, 8.949, 18.382], [7.583, 4.347, 16.284], [3.47, 0.688, 15.34], [1.234, 1.812, 12.951], [8.037, 6.034, 11.703], [3.035, 5.491, 17.255], [5.993, 2.551, 12.096], [1.055, 7.239, 13.907], [1.107, 1.46, 15.336]]}, "structure_after_r2SCAN": {"cell_angstrom": [10.5, 10.5, 29.0], "elements": "O O Si Si Si O O O Si O O Si O O Si O Si O Si Si O O O O O Si O Si O O O O Si O Si Si O O Si O O O O Si O O O O O O Si O O Si O O O O O O Si O Si O Si Si O O O Si Si O O O O O O O Hf O O Hf O Hf O Hf Hf O Hf O Hf Hf O O Hf O O O Hf O O O O O O Hf O O Hf O O Hf O O Hf O Hf O Hf O Hf Hf Hf O Hf O Hf O O O Hf O O O O O O O O O Hf O O Hf O O O In In O O O Sr O Sr Sr Sr Sr Sr O O", "tags": "11100011100110011011101000011110000000100010011110101111001111101011100022111121112122111221121122212221122111211111211112212211121212112211111211111111111111111", "positions_angstrom": [[4.518, 0.284, 10.991], [10.415, 1.248, 9.4], [1.142, 6.62, 11.023], [5.177, 0.056, 6.816], [10.236, 8.836, 7.202], [8.065, 0.122, 8.515], [4.102, 3.998, 11.446], [1.953, 10.487, 10.483], [5.429, 6.982, 13.863], [1.141, 4.42, 7.595], [4.697, 5.555, 5.635], [3.508, 3.339, 10.125], [4.298, 6.041, 14.562], [2.021, 5.082, 5.23], [1.091, 3.98, 6.029], [0.587, 8.153, 11.188], [1.745, 8.964, 13.818], [6.965, 6.523, 6.778], [9.392, 10.463, 9.455], [6.21, 5.404, 9.365], [1.14, 6.324, 9.415], [5.476, 10.496, 8.379], [7.621, 6.463, 9.135], [4.266, 1.364, 6.417], [8.49, 2.088, 6.786], [3.159, 6.142, 5.761], [2.283, 10.496, 5.445], [5.438, 0.919, 9.733], [6.88, 6.235, 14.053], [2.062, 2.512, 10.299], [5.018, 6.433, 9.775], [9.384, 10.019, 6.406], [2.674, 8.983, 5.959], [4.204, 9.258, 6.536], [2.622, 1.268, 6.429], [8.585, 3.684, 6.442], [8.774, 4.814, 7.623], [2.877, 6.382, 7.348], [1.541, 1.198, 9.469], [6.706, 0.15, 6.209], [2.934, 7.616, 5.077], [1.292, 8.655, 6.79], [8.941, 8.236, 12.879], [8.154, 0.487, 6.937], [1.854, 2.555, 5.85], [9.258, 10.075, 11.028], [3.132, 4.548, 9.153], [0.415, 9.852, 13.202], [6.722, 4.517, 10.57], [9.471, 7.399, 7.009], [7.594, 4.846, 14.614], [7.084, 4.106, 5.851], [5.628, 8.548, 14.221], [6.151, 9.569, 15.419], [6.809, 1.252, 10.403], [3.676, 8.449, 10.444], [10.009, 3.853, 5.596], [5.543, 4.683, 7.999], [5.239, 2.173, 20.285], [10.597, 5.731, 11.849], [10.04, 9.062, 12.028], [2.706, 6.382, 11.472], [3.264, 9.806, 11.18], [2.164, 1.002, 7.989], [4.143, 7.0, 10.985], [2.068, 5.464, 8.411], [10.724, 4.516, 15.797], [4.532, 2.286, 9.434], [5.166, 6.982, 12.25], [8.352, 6.4, 7.641], [6.032, 5.204, 6.525], [10.206, 9.215, 8.782], [9.786, 3.87, 22.179], [2.281, 10.731, 21.56], [10.378, 2.43, 20.249], [4.937, 9.589, 16.438], [0.558, 1.085, 18.01], [10.121, 9.332, 16.561], [3.723, 9.131, 22.008], [8.765, 2.12, 16.762], [5.505, 6.06, 20.92], [9.566, 5.725, 17.231], [10.365, 9.214, 23.823], [6.35, 4.005, 21.317], [2.311, 2.136, 23.485], [3.492, 2.094, 21.822], [4.394, 9.194, 18.357], [3.149, 10.856, 17.944], [6.791, 2.428, 16.049], [4.54, 3.913, 21.974], [9.098, 1.951, 21.974], [1.028, 0.789, 19.952], [0.616, 9.317, 19.274], [7.222, 5.287, 22.719], [6.311, 0.43, 20.953], [10.0, 3.947, 18.261], [10.177, 7.564, 21.938], [7.624, 8.277, 23.75], [6.348, 7.151, 22.798], [2.142, 9.492, 15.262], [10.292, 10.706, 21.683], [1.916, 4.086, 21.685], [2.392, 9.182, 23.638], [7.251, 2.626, 22.222], [2.504, 8.172, 17.797], [1.038, 7.457, 23.398], [2.135, 7.346, 21.7], [2.589, 2.27, 19.966], [6.305, 6.075, 19.039], [2.709, 5.69, 19.84], [2.304, 5.561, 23.708], [1.412, 9.799, 17.206], [6.554, 2.377, 18.052], [6.022, 10.022, 19.16], [8.427, 2.641, 18.742], [5.16, 7.307, 18.083], [9.131, 5.774, 21.94], [3.802, 2.293, 13.423], [1.181, 4.228, 19.67], [8.883, 4.742, 13.622], [1.563, 7.457, 19.624], [3.435, 5.707, 21.999], [0.923, 3.919, 23.379], [6.618, 3.573, 14.279], [8.794, 9.074, 22.345], [10.307, 1.954, 23.667], [0.242, 5.594, 14.023], [7.598, 4.325, 19.748], [8.183, 1.078, 19.947], [7.791, 10.867, 22.343], [4.367, 2.706, 18.414], [10.328, 5.745, 23.72], [7.5, 8.976, 16.022], [5.808, 8.922, 21.561], [7.88, 7.441, 21.273], [3.356, 8.73, 20.095], [4.353, 7.297, 23.06], [4.719, 0.555, 22.246], [4.768, 2.697, 16.429], [0.763, 6.342, 18.052], [0.581, 2.737, 16.72], [5.011, 4.568, 18.551], [8.098, 6.711, 18.23], [1.099, 10.804, 23.273], [10.501, 5.681, 20.384], [1.679, 4.334, 13.606], [6.394, 0.655, 15.001], [9.19, 8.599, 14.939], [3.691, 4.315, 13.5], [2.908, 9.501, 12.754], [2.207, 3.575, 17.792], [9.574, 6.674, 15.425], [8.374, 9.26, 18.341], [7.767, 4.63, 16.211], [3.691, 0.92, 15.307], [1.415, 2.022, 12.947], [8.157, 6.14, 11.653], [3.253, 5.874, 17.138], [6.043, 2.556, 12.136], [1.288, 7.425, 13.853], [1.334, 1.692, 15.307]]}, "run_times": ["melt and quench of 2 cells with the learned potential PET-MAD, 64 runs (161 atoms): 3,834 to 8,552 s each on 4 vCPUs (AMD EPYC).", "r²SCAN relaxation, 128 runs (161 atoms): 103 to 1,333 s each on 16 vCPUs (AMD EPYC, Intel Xeon).", "HSE06 single point, 4 runs (161 atoms): 414 to 574 s each on 16 vCPUs (AMD EPYC)."]}